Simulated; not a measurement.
{"formula": "Li4PtRuO6", "space_group": "C2", "property": "orbital make-up of the electronic states", "method": {"name": "r²SCAN, with Löwdin's projections of the states", "program": "our DFT code", "known_error": "In our tests on 61 crystals, our DFT code and VASP agreed within 0.05 eV on a centre and 1 point on a share nine times in ten, but another choice of orbitals often changes a share by 10 to 60% of itself, and typically moves a centre by 0.1 eV, or by 0.3 for an early metal's d and 0.7 for a metal's p."}, "notes": ["Our DFT code projects the states on free atoms' orbitals, made orthogonal by Löwdin's method, and our own script averages over energy, so counts and shares are approximate.", "A shell's centre is the mean energy of the middle 80% of its filled states, over all its element's atoms, and its marks are the means around their 10% and 90% points. Its count includes its share of the bonds, so a formally empty shell has one too.", "What a shell has below the lowest energy that is counted, as in the 2s bands of N, O and F, is left out, so its count can be short.", "Energies are from the valence-band top, and states are counted down to −12 eV. A shell may have gaps between its marks, so its centre is a mean and needn't be a level. Weight in a distant band can pull a mark far out, and the centre too.", "The shares of the highest filled and the lowest empty state are means over any states that are degenerate with them. Those within 0.3 eV can differ, since a flatter band nearby can outweigh that state.", "The rest of the states lies in shells that aren't named, such as most elements' outer s, or in no orbital, as between the atoms. Most metals' empty p shells aren't projected on, so their neighbours' counts and shares take in part of that weight.", "These states are calculated without spin–orbit coupling, which would split Pt 5d.", "The remaining notes are on the crystal's structure and ground state.", "The magnetic orders were compared without spin–orbit coupling, which is strong on Ru, and can change which is lowest.", "r²SCAN can choose the wrong magnetic order, or give one to a crystal that really has none."], "caution": "The crystal's structure or ground state is in some doubt; see the notes after the results.", "values": {"filled_shells": {"Pt 5d": {"electrons_per_atom": 7.7, "centre_eV": -4.75, "lower_mark_eV": -7.3, "upper_mark_eV": -1.4}, "Ru 4d": {"electrons_per_atom": 5.9, "centre_eV": -3.88, "lower_mark_eV": -7.2, "upper_mark_eV": -0.4}, "O 2p": {"electrons_per_atom": 5.0, "centre_eV": -4.41, "lower_mark_eV": -7.1, "upper_mark_eV": -1.8}}, "shares_within_0.3_eV_of_the_valence_band_top_percent": {"Ru 4d": 63, "O 2p": 30, "Pt 5d": 4, "the rest": 3}, "shares_within_0.3_eV_of_the_conduction_band_bottom_percent": {"Ru 4d": 68, "O 2p": 25, "Pt 5d": 5, "the rest": 3}, "shares_of_the_highest_filled_state_percent": {"Ru 4d": 59, "O 2p": 37, "Pt 5d": 2, "the rest": 2}, "shares_of_the_lowest_empty_state_percent": {"Ru 4d": 73, "O 2p": 20, "Pt 5d": 2, "the rest": 5}}, "structure": {"cell": {"a": 5.178, "b": 8.81, "c": 5.112, "beta": 110.05}, "sites": [["Li", "2a", 0, 0, 0], ["Li", "2a", 0, 0.3188, 0], ["Li", "2a", 0, 0.6594, 0], ["Li", "2b", 0, 0.1573, 0.5], ["Pt", "2b", 0, 0.8242, 0.5], ["Ru", "2b", 0, 0.4924, 0.5], ["O", "4c", 0.2363, 0.6566, 0.7418], ["O", "4c", 0.2495, 0.4868, 0.2675], ["O", "4c", 0.2497, 0.8347, 0.2688]], "relaxed_in": "r²SCAN", "starting_structure": "a calculated one from the Open Quantum Materials Database"}, "ground_state": {"method": "r²SCAN", "program": "our DFT code", "energy_above_hull_meV_per_atom": 42, "magnetic_order": "antiferromagnetic", "kind_of_order_is_decided_in_this_method": false}, "notes_on_the_results": {"notes": ["The remaining notes are on the crystal's structure and ground state.", "The magnetic order is undecided, since the lowest states are too close to rank with confidence.", "The gap depends on the order: in r²SCAN and on the same k-points, another state, with a net moment of 2.0 μB per formula unit, has a gap that is 0.11 eV narrower.", "Without a U, the gap in r²SCAN of a compound with moments on an open d shell can be several times too narrow."]}, "run_times": {"this_property": ["Our DFT code, r²SCAN single point with density of states (24 atoms, 147 k-points, 1,014-point k-mesh for the density of states, spin-polarised): 11 min on 16 vCPUs (Intel Xeon)."]}}